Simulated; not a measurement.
{"formula": "Mg2HfTa3N6", "space_group": "C2/m", "property": "relaxed structure and formation energy", "method": {"name": "r²SCAN", "program": "dft", "known_error": "On compounds other than oxides and halides in our tests, it missed measured formation enthalpies by 0.06 eV per atom and volumes by 1.6% on average. Its competing phases and elements may have used any of our builds. Put on one zero, their energies agreed within 0.13 meV per atom in nine of ten, but about one magnetic run in fifty ended in another state."}, "notes": ["A learned potential took the relaxation's first steps, and DFT finished it. No distortion of lower symmetry was looked for, except any that an order of spins or orbitals brings, so the crystal may be unstable against one.", "The values with spin–orbit coupling rest on a further run, with no atom moved. All the others leave it out.", "The hull is built from a list of measured and predicted phases of these elements, in the same method. Most of those were relaxed by a learned potential and then loosely by DFT, which in a few left the potential's cell as it was.", "In our tests the cohesive energies of 22 transition metals missed by 0.4 eV per atom on average, and a compound carries its elements' errors in proportion.", "The states at the Fermi level are averaged over about 0.1 eV.", "A label such as Ta1 counts that element's sites, in the structure's order.", "The formation energy is relative to hcp Mg, hcp Hf, bcc Ta and N₂ molecules.", "Our list of phases has no other structure of this formula, so none was compared."], "values": {"formation_energy_eV_per_atom": -1.388, "energy_above_hull_meV_per_atom": 110, "cohesive_energy_eV_per_atom": 6.59, "band_gap_eV": 0.0, "states_at_fermi_level_per_eV_per_atom": 0.25, "unenhanced_sommerfeld_coefficient_mJ_per_K2_per_mol_of_atoms": 0.59, "density_g_per_cm3": 11.18, "volume_Å3_per_atom": 10.57, "magnetic_order": "none", "formation_energy_with_spin_orbit_eV_per_atom": -1.382, "band_gap_with_spin_orbit_eV": 0.0, "states_at_fermi_level_with_spin_orbit_per_eV_per_atom": 0.25, "dimensions_of_bonding": 3, "is_polar": false, "nearest_neighbours_Å": {"Ta–N": 2.11, "Mg–N": 2.16, "Hf–N": 2.19}, "neighbours": {"Mg": "6 N (2 at 2.16, 2 at 2.18 and 2 at 2.22 Å) [MgN₆ octahedron]", "Hf": "6 N (4 at 2.19 and 2 at 2.24 Å), 6 Mg (4 at 3.06 and 2 at 3.08 Å) and 6 Ta (2 at 3.15 and 4 at 3.20 Å) [HfN₆ octahedron]", "Ta1": "6 N (2 at 2.14 and 4 at 2.23 Å), 6 Ta (2 at 2.94 and 4 at 3.14 Å), 4 Mg at 3.13 Å and 2 Hf at 3.15 Å [TaN₆ octahedron]", "Ta2": "6 N (2 at 2.11, 2 at 2.22 and 2 at 2.26 Å), 6 Ta (3 at 2.94, 2 at 3.14 and 1 at 3.34 Å), 4 Mg (2 at 3.08 and 2 at 3.15 Å) and 2 Hf at 3.20 Å [TaN₆ octahedron, angles 85 to 98°]", "N1": "3 Ta (1 at 2.14 and 2 at 2.26 Å), 2 Mg at 2.22 Å and 1 Hf at 2.24 Å", "N2": "3 Ta (1 at 2.11, 1 at 2.22 and 1 at 2.23 Å), 2 Mg at 2.16 and 2.18 Å and 1 Hf at 2.19 Å"}, "shortest_distances_of_other_pairs_Å": {"Mg–Mg": 3.05}, "lowest_mixture_of_other_formulas": [{"formula": "MgTa2N3", "space_group": "P6_3/mcm", "share_of_atoms": 0.75, "formation_energy_eV_per_atom": -1.404, "structure_is_from": "the Materials Project"}, {"formula": "MgHf3N4", "space_group": "Pm-3m", "share_of_atoms": 0.167, "formation_energy_eV_per_atom": -1.826, "structure_is_from": "Alexandria"}, {"formula": "MgHfN2", "space_group": "I4_1/amd", "share_of_atoms": 0.083, "formation_energy_eV_per_atom": -1.68, "structure_is_by_analogy": true}], "energy_above_that_mixture_meV_per_atom": 110}, "structure": {"cell": {"a": 5.312, "b": 9.213, "c": 5.467, "beta": 108.57}, "sites": [["Mg", "4g", 0, 0.3346, 0], ["Hf", "2a", 0, 0, 0], ["Ta", "2d", 0, 0.5, 0.5], ["Ta", "4h", 0, 0.1812, 0.5], ["N", "4i", 0.2486, 0, 0.7371], ["N", "8j", 0.2494, 0.1684, 0.2431]], "relaxed_in": "r²SCAN", "before_relaxation": {"source": "a calculated one from the Alexandria database", "space_group": "C2/m", "cell": {"a": 5.338, "b": 9.269, "c": 5.5, "beta": 108.68}, "sites": [["Mg", "4g", 0, 0.3346, 0], ["Hf", "2a", 0, 0, 0], ["Ta", "2d", 0, 0.5, 0.5], ["Ta", "4h", 0, 0.1796, 0.5], ["N", "4i", 0.2489, 0, 0.7388], ["N", "8j", 0.2497, 0.1685, 0.2439]]}}, "notes_on_the_results": {"notes": ["Through its 6 N, Mg shares edges with 3 Mg, 3 Hf and 6 Ta, and corners with 6 Ta. Through its 6 N, Hf shares edges with 6 Mg and 6 Ta, and corners with 6 Ta. Through its 6 N, each Ta shares edges with 4 Mg, 2 Hf and 6 Ta, and corners with 4 Mg and 2 Hf.", "No lower state came from starting with parallel spins."]}, "run_times": {"relaxation_and_ground_state": ["The learned potential PET-MAD, first guess at the structure, which DFT may not use (12 atoms): 12 s on 4 vCPUs (AMD EPYC).", "r²SCAN single point, 2 runs (12 atoms): 20 s (294 k-points, light settings) and 24 s (80 k-points, spin-polarised) on 4 vCPUs (Intel Xeon).", "r²SCAN single point, 3 runs (12 atoms): from 11 s (800 k-points) to 15 s (294 k-points, spin-polarised, light settings) on 16 vCPUs (Intel Xeon), summing to 40 s.", "r²SCAN relaxation (12 atoms, 288 k-points, 6 steps): 19 s on 16 vCPUs (Intel Xeon).", "r²SCAN single point with band energies (12 atoms, 360 k-points, bands at 498 k-points): 20 s on 16 vCPUs (Intel Xeon).", "r²SCAN single point with density of states (12 atoms, 180 k-points, 1,440-point k-mesh for the density of states): 14 s on 16 vCPUs (Intel Xeon).", "r²SCAN+SOC single point with density of states (12 atoms, 180 k-points, 1,440-point k-mesh for the density of states): 66 s on 16 vCPUs (Intel Xeon).", "Together these used 46 vCPU-minutes."]}}